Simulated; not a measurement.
{"formula": "InAsSe3S", "space_group": "P1", "property": "spin–orbit splittings at the band edges", "method": {"name": "r²SCAN with spin–orbit coupling", "program": "dft", "known_error": "In our tests on 11 semiconductors with no atom heavier than tellurium, r²SCAN's split-off energies were typically 5% under the measured ones (in Carrier and Wei, arXiv:cond-mat/0403409), while its gaps are usually too narrow, and its spin splittings have had only one test against measurement (Sakano et al., arXiv:1205.3005)."}, "notes": ["The bands, and so the gap, were made self-consistent with spin–orbit coupling, with no atom moved.", "Coordinates of k are in the reciprocal axes of the conventional cell.", "The remaining notes are on the crystal's structure and ground state.", "The gap in r²SCAN+rVV10 is typically 20 to 30% too narrow, by our tests."], "structure": {"cell": {"a": 5.827, "b": 5.88, "c": 6.371, "alpha": 117.74, "beta": 116.73, "gamma": 89.52}, "sites": [["In", "1a", 0, 0, 0], ["As", "1a", 0.757, 0.2529, 0.4951], ["Se", "1a", 0.1447, 0.1709, 0.7561], ["Se", "1a", 0.4249, 0.8593, 0.2346], ["Se", "1a", 0.6156, 0.5863, 0.7544], ["S", "1a", 0.8446, 0.373, 0.2566]], "relaxed_in": "r²SCAN+rVV10", "starting_structure": "a calculated one from the Open Quantum Materials Database"}, "values": {"r²SCAN_gap_without_the_coupling_eV": 1.35, "r²SCAN_gap_with_the_coupling_eV": 1.33, "valence_top_at": "near k = (0.01, −0.03, 0.02)", "conduction_bottom_at": "zone-boundary point k = (0, 0, 0.5)", "valence_spin_splitting_meV": 19, "valence_spin_splitting_coefficient_α_eV_Å": 0.33, "conduction_spin_splitting_meV": 0, "conduction_spin_splitting_coefficient_α_eV_Å": 0.08}, "ground_state": {"method": "r²SCAN+rVV10", "program": "dft", "energy_above_hull_meV_per_atom": 96, "magnetic_order": "none"}, "notes_on_the_results": {"notes": ["Without the coupling, neither edge is a threefold level that lies clear of the other bands, so no split-off energy is given.", "Spins at the valence edge: the band's two branches lie 19 meV apart. The edge lies 0.038 Å⁻¹ from Γ, where time reversal makes them meet, and 4.3 meV higher than the band there. Near Γ they part by 2αk, with a linear coefficient α of 0.33 eV Å roughly along [1 3 1], 0.22 roughly along [3 0 1], and next to nothing at right angles to both. The edge's offset is partly in a direction with less splitting, and parts the levels only as 0.028 Å⁻¹ would at the largest α. The spins turn the opposite way to k as k goes round the point, in Dresselhaus's pattern. Their component along any one axis makes up at most 71% of their squared length, with each direction of k weighted by its splitting squared. Rashba's pattern makes up 13% of the spins' squared length, with the same weights.", "Spins at the conduction edge: the band's two branches lie within 1 meV of each other. Near the zone-boundary point k = (0, 0, 0.5) they part by 2αk, with a linear coefficient α of 0.08 eV Å roughly along [2 3 3] and under 0.05 across it. The spins mix Rashba's pattern with Dresselhaus's. Their component along any one axis makes up at most 82% of their squared length, with each direction of k weighted by its splitting squared. Rashba's pattern makes up 71% of the spins' squared length, with the same weights."]}, "run_times": {"this_property": ["r²SCAN single point, 2 runs (6 atoms): 10 s (4×4×4 k-mesh) and 41 s (294 k-points) on 4 vCPUs (AMD EPYC).", "r²SCAN single point with band energies (6 atoms, 4×4×4 k-mesh, bands at 228 k-points): 15 s on 16 vCPUs (Intel Xeon).", "r²SCAN single point with band energies, 2 runs (6 atoms, 4×4×4 k-mesh): 9 s (bands at 15 k-points) and 23 s (bands at 66 k-points) on 4 vCPUs.", "r²SCAN+SOC single point with band energies (6 atoms, 4×4×4 k-mesh, with a search for the band edges over many further k-points): 25 s on 16 vCPUs (AMD EPYC).", "Together these used 16 vCPU-minutes."]}}